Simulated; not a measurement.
{"formula": "FeAsSe", "space_group": "Pmn2_1", "property": "band gap", "method": {"name": "HSE06, without phonons or spin–orbit coupling", "program": "dft", "known_error": "In our tests HSE06 left no gap in two magnets that are measured to have one of about 1 eV or more."}, "notes": ["The calculation keeps the crystal's symmetry, so it could miss a gap that needs orbitals or charges to order, or atoms to pair.", "The remaining notes are on the crystal's structure and ground state.", "r²SCAN can give a metal moments that are too large, or that the real one lacks, and can choose the wrong order."], "values": {"band_gap_eV": 0.0}, "measured": ["Measured on FeAsSe (arsenopyrite type, P21/c): band gap 0.6 eV (ceramic, thermal gap, from data at 600-900 K, resistivity versus temperature).", "Measured on FeAsSe (arsenopyrite type, P21/c): band gap 0.6 eV (ceramic, thermal gap, from resistivity at 600-900 K, resistivity vs temperature)."], "structure": {"cell": {"a": 3.347, "b": 4.972, "c": 5.864}, "sites": [["Fe", "2a", 0, 0.2498, 0], ["As", "2a", 0, 0.4503, 0.3606], ["Se", "2a", 0, 0.0604, 0.6282]], "relaxed_in": "r²SCAN", "starting_structure": "a calculated one from the Open Quantum Materials Database"}, "ground_state": {"method": "r²SCAN", "program": "dft", "energy_above_hull_meV_per_atom": 53, "band_gap_eV": 0.0, "magnetic_order": "antiferromagnetic"}, "notes_on_the_results": {"notes": ["The valence and conduction bands overlap, by at least 0.48 eV."]}, "run_times": {"this_property": ["HSE06 single point with band energies, 2 runs (6 atoms, 192 k-points, bands at 5 k-points, spin-polarised): 4.5 to 11 min each on 16 vCPUs (Intel Xeon).", "PBEsol+U single point, 6 runs (6 atoms, 45 k-points, spin-polarised): 6 to 14 s each on 4 vCPUs (Intel Xeon), summing to 61 s.", "PBEsol+U search for the lowest filling of the orbitals (6 atoms, 45 k-points, spin-polarised, light settings): 65 s on 4 vCPUs (Intel Xeon).", "Together these used 4.2 vCPU-hours."]}}